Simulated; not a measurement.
{"title": "A matched pair for the selective deposition of Mo: MoCp₂H₂, with no inhibitor, on Mo(110) and on SiOCH", "precursor": "MoCp₂H₂ [bis(cyclopentadienyl)dihydridomolybdenum]", "co-reactant": "H₂ [hydrogen]", "series": ["Selective deposition: each precursor, with no inhibitor, on two surfaces. The first is bare Mo(110), and the second is methylated amorphous SiO₂ (a model of SiOCH), with 2.8 Si–CH₃ and 1.4 OH per nm²", "Selective deposition: MoCp₂H₂ [bis(cyclopentadienyl)dihydridomolybdenum], with no inhibitor, on two surfaces. The first is bare Mo(110), and the second is each member in turn"], "method": "Plane-wave PAW DFT, on periodic slabs. Learned potentials quenched any glass and proposed the poses and paths, and r²SCAN+rVV10 refined the lowest, so it gives the structures, bond lengths and charges. The other functionals' energies are single points on those structures, with hybrids only where the slab has a gap. A lower pose or path may exist, and only a few sorts of first reaction were searched.", "known_errors": "Such calculations failed our test of whether they predict a measured selectivity. A kinetic rule, which we fixed beforehand, turned their energies into a call of growth on one surface, on the other, or with no selectivity. It was right for 22 of 50 published cases (44%), where always saying “no selectivity” is right for 25. Of the 25 selective cases it got 6 and had 3 backwards, and it called 9 of the other 25 selective. Where all the functionals agreed it was right for 19 of 38. On 24 further cases it got 11, as does that same guess. This tests the slabs, the energies and that rule together, and says nothing of any one energy's accuracy. The simpler comparisons of rates that are given here weren't tested themselves, and neither they nor the methods' agreement should be read as a forecast of whether or where a film grows. Each surface is one small, ideal patch, which is taken to stay as it is. A rate is that of the most reactive site that was found, however scarce, so a face with few such sites can seem as reactive as one with many. Steps, grain boundaries, dirt, later reactions, the precursor's decomposition in the gas and the growth of nuclei are left out, so a ratio of first steps' rates isn't a film's selectivity. This method's transition states missed our check against measurements: r²SCAN+rVV10 put 18 of 19, mostly of small molecules on silicon and metals, lower against the gas than experiments do, and was off by 0.38 eV on average (76% of their mean size, or 3.7 decades in a rate at 250 °C), and rev-vdW-DF2 by 0.30 eV (59%). A second check judged r²SCAN+rVV10's mean errors by pass marks that we fixed beforehand. Its measurements are mostly of small molecules, and its desorptions mostly of weakly bound ones, near 200 K. The 55 free-energy barriers to desorption from metals were 22% off, mostly too high, which passes, but is no better than guessing one value for all (rev-vdW-DF2 was 30% off, mostly too low, and misses). Without Au and Ag r²SCAN+rVV10's error is 32%, which would miss. The 31 on bare oxides and graphite were 18% off, which passes (rev-vdW-DF2 was 29% off, and misses). The 20 prefactors of desorption were 1.5 decades off, mostly too high, which only just passes, but is no better than guessing one value for all. The 16 free-energy barriers to a first reaction on metals were 26% off, mostly too low, which misses (rev-vdW-DF2 was 26% off, mostly too low, and misses). The 14 free-energy barriers to a layer's decomposition on metals were 51% off, mostly too high, which misses, and is no better than guessing one value for all (rev-vdW-DF2 was 50% off, and misses). The worst was four times too high, in a perfect layer that left its fragments no free site, and 3 more layers gave no value. The 10 chances that a precursor reacts at a collision were 4.2 decades off, too high in 8, which misses, and is no better than guessing one value for all (rev-vdW-DF2 was 4.0 decades off, too high in 8, and misses). About half of those references are our estimates from the dose that saturates a face, whereas the calculation is for its best site. The 12 chances that H₂ or CH₄ reacts at a collision with a metal were 1.6 decades off, too high in 12, which passes (rev-vdW-DF2 was 1.0 decades off, too high in 10, and passes). The 43 full layers' densities were 27% off, which misses. On metals the outcome was right for 42 of 43 molecules that react on heating, and 18 of 27 that leave whole, which misses. Another 5 of its slowest cases hadn't ended. No rate was checked for a precursor of Mo, Ru or Hf, on a native oxide, or for any precursor on a layer. The SiOCH slab may not be in its lowest form. ", "definitions": "Energies are electronic ones, in eV, with no zero-point term. A binding energy, a top and a reaction energy count from the surface and the molecule apart, and are negative where they lie lower. A reaction's top is its highest saddle, or what stands in for one, and its products may lie higher still. Its barrier is that top above the whole molecule's bound state, as it's given. No barrier was searched between that state and the gas or a path's start, so the desorption barrier is taken as the binding's size. A reaction's values are those of the site where its path was followed, and its product may lie lower at another. A table of the fastest reaction's rates takes each method's own fastest at each temperature. A star marks what is bound to the surface, and ·H a molecule or ligand that has taken up a hydrogen.", "rates": {"about": "Rates are by transition-state theory, from each named method's energies on r²SCAN+rVV10's structures, with a value for each temperature. The spread is the range of the methods' logarithms. rev-vdW-DF2 and optB88-vdW are close kin, so their agreement shows little. Gases are ideal, with their translation, rigid rotation, symmetry number and spin. Calculated vibrations are r²SCAN+rVV10's harmonic ones, of the whole molecule and of the surface's light atoms that it engages. A small imaginary one counts as real, and any under 50 cm⁻¹ is raised to that. Estimated vibrations come from a rule of ours, which turns a gas's rigid motions into soft vibrations and is fitted to calculated ones, so their prefactors are only typical ones. On 919 calculated states, most of them outside that fit, it misses the free energy's thermal part by 12% on average (about 13-fold in a rate at 280 °C), and by far more with bulky ligands, so it's shifted to match a like calculated state where there is one. Where H₂ meets a precursor's fragment, the estimate for a top or an added product is instead the median of the like calculated ones, which misses those by 7% on average. Every site is taken to cover 0.2 nm², to match the calculated one, to ignore its neighbours and to trap each molecule that strikes it while it's empty. Desorption follows from that by detailed balance. “At once” marks a constant over kT/h, about 10¹³ s⁻¹, where this theory fails and no spread is given. A reaction's rate is how fast an unreacted site is converted for good, if that were its only reaction. A product can fall back until its by-product leaves, or until a further step uses it up, which is assumed to take a second. Only the time that a site spends unreacted is counted, so a rate can exceed that step's. An H atom that splits off an arriving molecule on a metal is assumed not to return. The rate includes the wait for a molecule, so it can't exceed the collisions, and methods that all reach that limit may still differ on the barrier. Tunnelling, other conformers and a weakly bound molecule's free gliding are left out, so the spread isn't the whole error. These are single steps on an ideal face, and not rates of growth.", "celsius": [150, 250, 350], "pressures_Pa": {"precursor": 10, "co-reactant": 100}}, "surfaces": {"Mo(110)": {"is": "bare Mo(110)", "work_function_eV": {"r²SCAN+rVV10": 4.74}}, "SiOCH": {"is": "methylated amorphous SiO₂ (a model of SiOCH), with 2.8 Si–CH₃ and 1.4 OH per nm²", "note": "This is one patch of 1.5 nm² of one glass, whose sites differ from each other and from other patches'. It has strained small rings, and hollows about 5 Å deep. Its methyls are all on top, where a real low-k film also has them inside, and often pores.", "slab's_band_edges_from_the_vacuum_eV": {"r²SCAN+rVV10": {"highest_filled": -7.73, "lowest_empty": -1.43}, "HSE06-D3(BJ)": {"highest_filled": -8.57, "lowest_empty": -1.24}}}}, "precursor_on_the_clean_surfaces": {"Mo(110)": {"cell": "1.12 nm², 64 atoms before the gas, 3×3 k-points and 510 eV", "doubts": ["Some of these results are doubtful; see the notes after them."], "whole_molecule": {"held_by": "4 bonds between its Mo and the face's Mo, 7 bonds between its C and the face's Mo and 2 bonds between its H and the face's Mo", "shortest_distances_Å": {"its Mo to the face's Mo": 2.64, "its C to the face's Mo": 2.18, "its H to the face's Mo": 1.93}, "its_most_stretched_bond": "Mo–C, by 85%", "bader_charge_of_the_bound_molecule_e": -1.65, "binding_energy_eV": {"r²SCAN+rVV10": -3.6, "rev-vdW-DF2": -3.22, "optB88-vdW": -3.04, "spread": "0.56 eV (16%)"}, "vibrations": "calculated", "desorption": {"log10_prefactor_per_second_at_250_C": 18.3, "log10_rate_constant_per_second": {"r²SCAN+rVV10": [-25.8, -17.3, -11.6], "rev-vdW-DF2": [-21.2, -13.6, -8.5], "optB88-vdW": [-19.2, -12.0, -7.1], "spread": [6.6, 5.3, 4.5]}}}, "fastest_reaction_by_r²SCAN+rVV10_at_250_C": {"equation": "MoCp₂H₂ → MoH(C₅H₅)₂* + H*", "doubts": ["Some of these results are doubtful; see the notes after them."], "sort": "scission of its Mo–H bond", "lengths_at_its_top_Å": {"Mo–H, parting": 1.85}, "bader_charge_of_the_gas's_atoms_at_its_end_e": -1.76, "top_eV": {"r²SCAN+rVV10": -3.27, "rev-vdW-DF2": -2.91, "optB88-vdW": -2.75, "spread": "0.52 eV (16%)"}, "reaction_energy_eV": {"r²SCAN+rVV10": -4.38, "rev-vdW-DF2": -3.92, "optB88-vdW": -3.73, "spread": "0.65 eV (15%)"}, "vibrations": "calculated", "log10_prefactor_per_second_at_250_C": 12.9, "notes_on_the_results": {"doubts": ["Another proposed path, which might be lower, came to nothing in DFT.", "Its saddle is very loose, or another motion's."]}}, "log10_rate_of_the_fastest_reaction_per_site_per_second": {"r²SCAN+rVV10": [4.2, 4.2, 4.1], "rev-vdW-DF2": [4.2, 4.2, 4.1], "optB88-vdW": [4.2, 4.2, 4.1], "spread": [0.0, 0.0, 0.0]}, "other_reactions": [{"equation": "MoCp₂H₂ → C₁₀H₁₁Mo* + H*, by C–H scission", "r²SCAN+rVV10": {"top_eV": -3.1, "reaction_energy_eV": -3.77}}], "notes_on_the_results": {"doubts": ["The bound molecule has a bond far longer than in the gas (Mo–C, by 85%), so it's only loosely called whole. Its binding, and the barriers that count from it, are those of a molecule that has already opened or partly come apart."]}}, "SiOCH": {"cell": "1.45 nm², 109 atoms before the gas, 1×1 k-points and 540 eV", "whole_molecule": {"held_by": "1 dihydrogen bond between its H and the face's H", "shortest_distances_Å": {"its H to the face's H": 1.62}, "bader_charge_of_the_bound_molecule_e": 0.08, "binding_energy_eV": {"r²SCAN+rVV10": -0.89, "rev-vdW-DF2": -0.8, "optB88-vdW": -1.05, "HSE06-D3(BJ)": -1.02, "ωB97M-V": -0.96, "spread": "0.25 eV (28%)"}, "vibrations": "calculated", "desorption": {"log10_prefactor_per_second_at_250_C": 17.2, "log10_rate_constant_per_second": {"r²SCAN+rVV10": [8.1, 9.9, 11.0], "rev-vdW-DF2": [9.1, 10.7, 11.7], "optB88-vdW": [6.2, 8.3, 9.7], "HSE06-D3(BJ)": [6.6, 8.6, 10.0], "ωB97M-V": [7.3, 9.2, 10.5], "spread": [2.9, 2.4, 2.0]}}}, "fastest_reaction_by_r²SCAN+rVV10_at_250_C": {"equation": "O–H* + MoCp₂H₂ → O–MoH₂(C₅H₅)* + CpH", "sort": "exchange of its C₅H₅ with the face's O–H", "lengths_at_its_top_Å": {"O–H, parting": 1.76, "H–C, forming": 1.16, "Mo–O, forming": 2.88}, "top_eV": {"r²SCAN+rVV10": 0.93, "rev-vdW-DF2": 0.9, "optB88-vdW": 0.61, "HSE06-D3(BJ)": 0.98, "ωB97M-V": 1.13, "spread": "0.52 eV (56%)"}, "reaction_energy_with_the_by_product_in_the_gas_eV": {"r²SCAN+rVV10": 1.25, "rev-vdW-DF2": 1.2, "optB88-vdW": 0.95, "HSE06-D3(BJ)": 1.21, "ωB97M-V": 1.25, "spread": "0.30 eV (24%)"}, "the_same_with_the_product_settled_to_a_lower_form_which_the_rates_do_not_use_eV": {"r²SCAN+rVV10": 1.0, "rev-vdW-DF2": 0.98, "optB88-vdW": 0.68, "HSE06-D3(BJ)": 0.95, "ωB97M-V": 0.96, "spread": "0.32 eV (32%)"}, "desorption_barrier_of_the_by_product_eV": {"r²SCAN+rVV10": 1.49, "rev-vdW-DF2": 1.4, "optB88-vdW": 1.46, "HSE06-D3(BJ)": 1.38, "ωB97M-V": 1.31, "spread": "0.18 eV (12%)"}, "vibrations": "calculated", "log10_prefactor_per_second_at_250_C": 11.6}, "log10_rate_of_the_fastest_reaction_per_site_per_second": {"r²SCAN+rVV10": [-13.4, -11.2, -9.6], "rev-vdW-DF2": [-13.1, -10.9, -9.4], "optB88-vdW": [-9.5, -7.9, -6.7], "HSE06-D3(BJ)": [-14.0, -11.6, -10.0], "ωB97M-V": [-14.0, -11.5, -9.8], "spread": [4.5, 3.7, 3.3]}, "other_reactions": [{"equation": "O–H* + MoCp₂H₂ → O–MoH(C₅H₅)₂* + H₂", "r²SCAN+rVV10": {"top_eV": 1.07, "reaction_energy_with_the_by_product_in_the_gas_eV": -0.52}}]}}, "co_reactant_on_the_clean_surface": {"Mo(110)": {"cell": "1.12 nm², 64 atoms before the gas, 3×3 k-points and 510 eV", "whole_molecule": {"held_by": "2 bonds between its H and the face's Mo", "shortest_distances_Å": {"its H to the face's Mo": 1.88}, "its_most_stretched_bond": "H–H, by 17%", "bader_charge_of_the_bound_molecule_e": -0.17, "binding_energy_eV": {"r²SCAN+rVV10": -0.5, "rev-vdW-DF2": -0.4, "optB88-vdW": -0.35, "spread": "0.15 eV (30%)"}, "vibrations": "calculated", "desorption": {"log10_prefactor_per_second_at_250_C": 14.5, "log10_rate_constant_per_second": {"r²SCAN+rVV10": [9.2, 10.2, 10.9], "rev-vdW-DF2": [10.3, 11.1, 11.7], "optB88-vdW": [10.9, 11.6, 12.1], "spread": [1.7, 1.4, 1.2]}}}, "fastest_reaction_by_r²SCAN+rVV10_at_250_C": {"equation": "H₂ → H* + H*", "sort": "scission of its H–H bond", "lengths_at_its_top_Å": {"H–H, parting": 1.06}, "bader_charge_of_the_gas's_atoms_at_its_end_e": -0.98, "barrier_eV": {"r²SCAN+rVV10": 0.05, "rev-vdW-DF2": 0.07, "optB88-vdW": 0.08, "spread": "0.03 eV"}, "top_eV": {"r²SCAN+rVV10": -0.45, "rev-vdW-DF2": -0.34, "optB88-vdW": -0.27, "spread": "0.18 eV (40%)"}, "reaction_energy_eV": {"r²SCAN+rVV10": -1.62, "rev-vdW-DF2": -1.41, "optB88-vdW": -1.33, "spread": "0.29 eV (18%)"}, "vibrations": "calculated"}, "log10_rate_of_the_fastest_reaction_per_site_per_second": {"r²SCAN+rVV10": [6.3, 6.2, 6.2], "rev-vdW-DF2": [6.3, 6.2, 6.1], "optB88-vdW": [6.2, 6.2, 6.1], "spread": [0.1, 0.0, 0.1]}}}, "co_reactant_on_what_the_precursor_leaves_at_250_C": {"SiOCH": {"the_fragment": "It's the product of O–H* + MoCp₂H₂ → O–MoH₂(C₅H₅)* + CpH. The fragment is taken as given. By r²SCAN+rVV10 at 250 °C and 10 Pa it forms at 10^-11.2 s⁻¹ for each site. An atom that is called the face's may be the fragment's.", "cell": "1.45 nm², 121 atoms before the gas, 1×1 k-points and 540 eV", "whole_molecule": {"held_by": "2 bonds between its H and the face's Mo", "shortest_distances_Å": {"its H to the face's Mo": 1.94}, "its_most_stretched_bond": "H–H, by 10%", "bader_charge_of_the_bound_molecule_e": -0.07, "binding_energy_eV": {"r²SCAN+rVV10": -0.3, "rev-vdW-DF2": -0.23, "optB88-vdW": -0.24, "HSE06-D3(BJ)": -0.27, "ωB97M-V": -0.24, "spread": "0.07 eV (23%)"}, "vibrations": "calculated", "desorption": {"log10_rate_constant_per_second": {"r²SCAN+rVV10": ["at once", "at once", "at once"], "rev-vdW-DF2": ["at once", "at once", "at once"], "optB88-vdW": ["at once", "at once", "at once"], "HSE06-D3(BJ)": ["at once", "at once", "at once"], "ωB97M-V": ["at once", "at once", "at once"]}}}, "fastest_reaction_by_r²SCAN+rVV10_at_250_C": {"equation": "MoH₂(C₅H₅)* + H₂ → MoH₃* + CpH", "doubts": ["Some of these results are doubtful; see the notes after them."], "sort": "transfer of its hydrogen to the fragment's C₅H₅", "lengths_at_its_top_Å": {"H–H, parting": 1.93, "H–C, forming": 1.51, "Mo–H, forming": 1.67}, "barrier_eV": {"r²SCAN+rVV10": 0.83, "rev-vdW-DF2": 0.78, "optB88-vdW": 0.84, "HSE06-D3(BJ)": 0.87, "ωB97M-V": 1.03, "spread": "0.25 eV (30%)"}, "top_eV": {"r²SCAN+rVV10": 0.53, "rev-vdW-DF2": 0.54, "optB88-vdW": 0.6, "HSE06-D3(BJ)": 0.6, "ωB97M-V": 0.79, "spread": "0.26 eV (49%)"}, "reaction_energy_with_the_by_product_in_the_gas_eV": {"r²SCAN+rVV10": 2.92, "rev-vdW-DF2": 3.21, "optB88-vdW": 3.23, "HSE06-D3(BJ)": 2.86, "ωB97M-V": 3.06, "spread": "0.37 eV (13%)"}, "vibrations": "calculated", "log10_prefactor_per_second_at_250_C": 12.6, "notes_on_the_results": {"doubts": ["Its saddle is DFT's version of a proposed path's top, and wasn't joined to the reactants and the product, so a higher one may lie on the way."]}}, "log10_rate_of_the_fastest_reaction_per_site_per_second": {"r²SCAN+rVV10": [-24.2, -18.8, -14.3], "rev-vdW-DF2": [-25.6, -21.7, -16.7], "optB88-vdW": [-25.7, -21.8, -16.9], "HSE06-D3(BJ)": [-23.4, -18.3, -13.9], "ωB97M-V": [-22.9, -20.2, -15.5], "spread": [2.8, 3.5, 3.0]}, "other_reactions": [{"equation": "MoH₂(C₅H₅)* + H₂ → MoH₃(C₅H₅)* + H*, with that H on an atom that held the fragment", "r²SCAN+rVV10": {"top_eV": 1.19, "reaction_energy_eV": 1.08}, "notes_on_the_results": {"doubts": ["At 250 °C its product mostly falls back."]}}]}}, "comparison": {"about": "These are calculated steps on ideal slabs, and no forecast of whether or where a film grows, even where the methods agree. A rule that we built on such steps called 22 of 50 published cases of selective deposition rightly (44%), where always saying “no selectivity” gets 25. What follows comes from the same states as the rates above. The precursor's uptake is how often an empty site gains it for at least a second. Where the bound molecule stays that long, every collision is assumed to count, less any that a calculated saddle before that state turns back. Otherwise it's the collisions times the chance of its likeliest reaction that leaves its central atom there. It has a range where a product can fall back or carry that atom off, or where the whole molecule, if it ignored its neighbours, would fill most sites but leaves within a second, as the further step that uses that state up takes a second or no time. Where r²SCAN+rVV10 has a by-product leave within that second, its calculated exit is the further step, and gives no range.", "log10_of_the_precursor's_uptake_on_Mo(110)_over_that_on_SiOCH": {"r²SCAN+rVV10": [17.6, 15.4, 13.8], "rev-vdW-DF2": [17.3, 15.1, 13.6], "optB88-vdW": [13.8, 12.1, 10.9], "spread": [3.8, 3.3, 2.9]}, "at_250_C": "By r²SCAN+rVV10, on Mo(110) the precursor binds by 3.6 eV and stays, and is assumed to be taken up at every collision, which is an upper limit, as any barrier on its way in is left out. On Mo(110) its bound state already has a bond far longer than in the gas, and so is partly reacted. On SiOCH the precursor is taken up by reacting (O–H* + MoCp₂H₂ → O–MoH₂(C₅H₅)* + CpH), at under 10^-10 s⁻¹. Its calculated uptake is at least tenfold faster on Mo(110) by all 3 methods."}, "run_times": {"about": "Measured hours of all the calculations that this pair draws on, most of which other records share. A card is a GPU.", "programs": ["dft", "dft", "PET-MAD-S 1.6.0", "dft-python", "simple-dftd3 1.7"], "r²SCAN+rVV10": {"core_hours": 902.7}, "rev-vdW-DF2": {"core_hours": 60.42}, "optB88-vdW": {"core_hours": 42.87}, "HSE06-D3(BJ)": {"core_hours": 38.44, "card_hours": 0.01}, "ωB97M-V": {"core_hours": 177.76, "card_hours": 0.01}, "searches, and other runs": {"core_hours": 254.83, "card_hours": 0.14}}}